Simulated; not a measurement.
{"step": "N–H → bare N + H on a nearby anion", "site": "a dangling bond on N, backed by two Si", "place": "1.6 Å into the amorphous Si₃N₄ from interface 1, Si(001) under Si₃N₄", "stack": "Si₃N₄ on Si(001)", "series": ["the step X–H → bare X + H on a nearby anion (X is the site's own atom), at the dangling bonds in a stack of Si₃N₄ on Si(001)"], "model": "The clean cell has 253 atoms and is 11.5 × 11.5 Å in the plane. It repeats 19 Å of Si and 10 Å of amorphous Si₃N₄, with no vacuum. In the plane the Si has r²SCAN's lattice constant (a = 5.444 Å). The film is one small network of about 2.9 g/cm³, which stands in for the glass. 12% of its atoms are H, which its band edges and permittivity leave out. The channel's atoms with one, two and three bonds to N number 1, 6 and 2 at interface 1, and 2, 5 and 3 at interface 2. The cell has one twofold N atom and one fourfold N atom. The cell is one of 48 networks that were annealed by switching bonds under a model of springs, with 18 H atoms on chosen sorts of site. The learned potential PET-MAD relaxed the lowest, and r²SCAN chose among eight for a low energy, a clean gap, a small field in the channel and a usual density. The cell was aged until 47 anneals and pushes with PET-MAD proposed nothing that r²SCAN put 0.01 eV lower. r²SCAN then relaxed its atoms and its period. A real interface has many local structures, and this is only one.", "method": "Plane-wave PAW DFT in our DFT code, with waves that fade out about a cutoff of 510 eV and end at 561, the one k-point (¼, ¼, ¼) and 0.01 eV of Gaussian smearing. A model of springs sketched routes for this step, with its possible partners and the sides from which they meet. A learned potential followed those, and proposed 3 routes. The meta-GGA r²SCAN took a single point at each one's top, and relaxed the ends of the lowest 2, with all atoms free in a fixed lattice. It ran a climbing-image nudged elastic band of five inner images on 1 of them. The screened hybrid HSE06 then relaxed that route's ends and band again. The values in the double range-separated hybrid HISS are single points on HSE06's structures. The values in the GGA RPBE are single points on r²SCAN's structures. The periodic images of each stage's fitted dipole are removed by this study's own model of layered dielectrics. Every functional's start, top and end were solved with a search for lower electronic states. This is one step at one site of one model, and another mechanism can be lower. The energies have no vibrations, tunnelling or temperature.", "known_errors": "Against 10 measured activation energies of H₂'s reaction with dangling bonds and of the H's loss, with zero-point terms, HSE06 was 0.35 eV off on average (16% of their size). That missed our marks, but beat predicting no change between like cases. The others' mean misses were: HISS 0.36 eV (17%), r²SCAN 0.39 eV (18%). At the Si and Ge of a channel, its barriers counted from H₂ in the gas were on average 0.33 eV too low (21%), and its energies to free an H atom 0.48 eV too high (18%). Some of the measured barriers count from H₂ dissolved in the oxide, which could move that first error by 0.1 eV (6%) either way. Those are all in Si, SiGe, SiC or SiO₂, and no other material's, passivant's or step's energy was checked. In 162 cases drawn at random, a wider search from another seed found a top over 0.1 eV lower in r²SCAN for 11, by up to 1.05 eV (65% of its barrier). In 124 cases, VASP's r²SCAN barrier on the same structures differed by 0.01 eV on average (0.9%).", "conventions": "The reaction energy is the end's less the start's. Each is this route's own local minimum, with the reactants or the products side by side, and their lowest form can lie well under it. Atoms keep their numbers in the clean stack, but for added ones and the site's own H, which follow those, and z runs across the layers. Each near atom is given in one periodic image, so a bond may cross the cell's edge. An IAO charge is an atom's charge in our DFT code's intrinsic atomic orbitals.", "bonds_in_HSE06": {"broken": ["N133–H254"], "formed": ["N208–H254"]}, "barrier_eV": {"HSE06": 1.45, "HISS": 1.67, "r²SCAN": 1.36, "RPBE": 1.17}, "reverse_barrier_eV": {"HSE06": 0.32, "HISS": 0.43, "r²SCAN": 0.27, "RPBE": 0.21}, "reaction_energy_eV": {"HSE06": 1.13, "HISS": 1.24, "r²SCAN": 1.09, "RPBE": 0.96}, "agreement_of_the_functionals": {"spread_of_the_barrier": "0.50 eV, or 34% of HSE06's barrier", "all_give_the_reaction_energy_one_sign": true}, "paths": {"HSE06": {"distance_along_it_angstrom": [0.0, 0.35, 0.67, 0.98, 1.32, 1.7, 2.04], "uncorrected_energy_eV": [0.0, 0.06, 0.29, 0.82, 1.45, 1.19, 1.13], "lengths_angstrom": {"N133–H254": [1.01, 1.02, 1.03, 1.12, 1.48, 1.91, 2.11], "N208–H254": [2.45, 2.28, 2.02, 1.7, 1.3, 1.06, 1.04]}}, "r²SCAN": {"distance_along_it_angstrom": [0.0, 0.33, 0.65, 0.96, 1.28, 1.6, 1.97], "uncorrected_energy_eV": [0.0, 0.06, 0.29, 0.82, 1.36, 1.16, 1.09], "lengths_angstrom": {"N133–H254": [1.01, 1.02, 1.04, 1.14, 1.48, 1.85, 2.09], "N208–H254": [2.43, 2.26, 2.0, 1.68, 1.3, 1.08, 1.05]}}}, "hydrogen's_vibrations_in_r²SCAN": {"moving_atoms_with_all_others_held": ["H254"], "harmonic_modes_per_cm": {"start": [510, 1166, 3379], "top": ["1373i", 1266, 1476], "end": [1024, 1258, 2876]}, "zero_point_energy_to_add_eV": {"barrier": {"H": -0.143, "D": -0.101}, "reverse_barrier": {"H": -0.15, "D": -0.106}, "reaction_energy": {"H": 0.006, "D": 0.004}}}, "rates": {"about": "Estimates as (kT/h) exp(−barrier/kT), with any zero-point term above, and with no entropy or tunnelling. They are for atoms that already lie as at that end, so the supply of a reactant isn't in them. A barrier under 0.15 eV has none, nor has a path with no top between its ends, or an end that is held or that lies over a dip. The isotope ratio is from the harmonic partition functions of the modes above. An error of 0.1 eV is a factor of 18 at 125 °C, and of 6 at 400 °C.", "forward at 125 °C": {"log10_per_second": {"HSE06": -3.6, "HISS": -6.4, "r²SCAN": -2.5, "RPBE": -0.1}, "spread_in_decades": 6.3, "rate_over_that_with_D_for_every_moving_H": 3.9}, "forward at 400 °C": {"log10_per_second": {"HSE06": 3.4, "HISS": 1.7, "r²SCAN": 4.0, "RPBE": 5.5}, "spread_in_decades": 3.8, "rate_over_that_with_D_for_every_moving_H": 2.4}, "reverse at 125 °C": {"log10_per_second": {"HSE06": 10.8, "HISS": 9.4}, "spread_in_decades": 1.4, "rate_over_that_with_D_for_every_moving_H": 3.7}, "reverse at 400 °C": {"log10_per_second": {"HSE06": 11.9, "HISS": 11.1}, "spread_in_decades": 0.8, "rate_over_that_with_D_for_every_moving_H": 2.3}}, "electrons_in_HSE06": {"gap of Si, eV": 1.13, "start": {"iao_charges": {"H254": 0.31, "N133": -1.04, "N208": -1.13}}, "top": {"iao_charges": {"H254": 0.3, "N133": -1.12, "N208": -0.98}}, "end": {"iao_charges": {"H254": 0.33, "N133": -1.2, "N208": -0.94}}}, "ends_in_HSE06": {"start": [{"atom": "H254", "bonds_angstrom": {"N133": 1.013}}, {"atom": "N133", "bonds_angstrom": {"H254": 1.013, "Si158": 1.68, "Si186": 1.74}, "bond_angles_degrees": [112.4, 113.8, 126.1]}, {"atom": "N208", "bonds_angstrom": {"Si191": 1.734, "Si193": 1.749, "Si161": 1.768}, "bond_angles_degrees": [84.7, 119.9, 134.4]}], "end": [{"atom": "H254", "bonds_angstrom": {"N208": 1.044}}, {"atom": "N133", "bonds_angstrom": {"Si158": 1.63, "Si186": 1.665}, "bond_angles_degrees": [124.0]}, {"atom": "N208", "bonds_angstrom": {"H254": 1.044, "Si191": 1.833, "Si161": 1.868, "Si193": 1.869}, "bond_angles_degrees": [81.6, 101.2, 108.9, 114.4, 116.7, 129.0]}]}, "near_atoms_in_HSE06_angstrom": {"start": {"H254": [0.85, -0.17, 0.01], "N208": [-1.38, 0.82, 0.21], "N133": [1.47, -0.94, -0.19], "N250": [0.58, 0.96, 1.97], "Si158": [0.73, -2.21, -1.01], "Si193": [-0.9, 1.78, 1.58], "Si161": [-0.98, 2.26, -0.74], "Si191": [-2.79, -0.11, -0.19], "N212": [0.6, 2.18, -1.54], "Si186": [3.13, -0.44, -0.36], "N239": [2.85, 1.11, 0.25], "Si168": [2.04, 1.67, 1.63], "Si174": [2.12, 2.43, -0.65], "N227": [-0.45, -3.28, -0.29], "N234": [-0.81, 3.24, 0.67], "Si117": [0.47, -1.13, -3.13], "H140": [1.81, -1.78, 2.4], "N248": [-2.93, -0.26, -1.95], "N242": [-3.21, -1.24, 1.1], "N222": [-2.56, 2.52, -1.46], "N224": [-4.1, 0.9, 0.3], "N238": [1.93, -3.47, -0.97], "N229": [3.94, -1.82, 0.39]}, "top, those over 0.1 Å from the start": {"H254": [0.0, 0.0, 0.0], "N208": [-1.12, 0.65, 0.13], "N133": [1.23, -0.79, -0.22], "Si186": [2.91, -0.44, -0.36], "N224": [-3.89, 0.95, 0.38], "N229": [3.82, -1.8, 0.42]}, "end, those over 0.1 Å from the start": {"H254": [-0.41, 0.11, 0.16], "N208": [-1.26, 0.71, 0.18], "N133": [1.41, -0.85, -0.3], "Si186": [3.02, -0.44, -0.38], "N224": [-3.99, 0.94, 0.36]}}, "other_routes_in_r²SCAN": ["Its end relaxed to the start's bonds, or most of the way."], "run_times": ["r²SCAN relaxation in our DFT code (253 atoms): 48 s on 16 vCPUs (AMD EPYC).", "r²SCAN single point with a search for lower states in our DFT code, 4 runs (253 atoms): 81 to 175 s each on 16 vCPUs (AMD EPYC, Intel Xeon).", "sketches of the reaction's routes from a model of springs: 3 s on 2 vCPUs (AMD EPYC).", "searches for saddles and their ends with a learned potential, and not DFT (253 atoms): 10 s on one shared H100.", "r²SCAN single point in our DFT code, 3 runs (253 atoms): 29 to 78 s each on 16 vCPUs (AMD EPYC, AMD EPYC 9755, Intel Xeon).", "r²SCAN relaxation of a reaction's end in our DFT code, 4 runs (253 atoms): 88 to 197 s each on 16 vCPUs (Intel Xeon, Intel Xeon 6975P-C).", "r²SCAN elastic band in our DFT code (253 atoms): 1,858 s on 16 vCPUs (Intel Xeon).", "HSE06 relaxation in our DFT code (253 atoms): 280 s on 16 vCPUs (AMD EPYC).", "HSE06 single point with a search for lower states in our DFT code (253 atoms): 389 s on 32 vCPUs (AMD EPYC).", "HSE06 relaxation of a reaction's end in our DFT code (253 atoms): 259 s on 16 vCPUs (AMD EPYC).", "HSE06 relaxation of a reaction's end in our DFT code (253 atoms): 13 s on one H100.", "HSE06 elastic band in our DFT code (253 atoms): 64 s on one H100.", "HSE06 single point with a search for lower states in our DFT code, 3 runs (253 atoms): 30 to 36 s each on one H100.", "HISS single point with a search for lower states in our DFT code, 3 runs (253 atoms): 43 to 93 s each on one H100.", "HISS single point with a search for lower states in our DFT code (253 atoms): 376 s on 32 vCPUs (AMD EPYC).", "RPBE single point with a search for lower states in our DFT code, 4 runs (253 atoms): 60 to 225 s each on 16 vCPUs (AMD EPYC, Intel Xeon).", "r²SCAN displacements of hydrogen in our DFT code, 3 runs (253 atoms): 233 to 611 s each on 16 vCPUs (AMD EPYC, Intel Xeon)."]}